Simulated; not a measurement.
{"formula": "Zr3SiO8", "space_group": "I-42m", "property": "phonon spectrum", "method": {"name": "harmonic phonons by finite displacements in r²SCAN", "program": "The DFT code for the forces and phonopy 4.13 for the interpolation, with our own scripts for the force constants and sums", "known_error": "In our tests of r²SCAN on insulators without moments, the highest optical frequency at Γ, without any longitudinal shift, was typically 1.3% from the measured one (91 crystals) and the entropy at 298 K 1.2% (62), with nine in ten within about 6 and 4%, but one soft polar mode was 30% too low."}, "notes": ["The force constants are from frozen waves at 10 distinct wavevectors, on a superlattice that is at least 14 Å across.", "The LO–TO splitting is from Born charges and ε∞ found by perturbation theory with r²SCAN.", "The optical frequencies at Γ are without the shift of the longitudinal modes.", "The sums over the modes are given whether or not the crystal survives to each temperature, and leave out anharmonicity and thermal expansion.", "An instability between the calculated wavevectors could be missed, as could a weak one to a uniform strain.", "The Debye temperature is that of a Debye spectrum with the same mean frequency, and can lie far from the usual one, which rests on the sound waves.", "The dispersion's lines are in the reciprocal axes of the conventional cell, and run from Γ up to the wave that doubles the primitive cell. At ζ = 0 the longitudinal modes have their shift for that direction.", "Wavevectors q are in the reciprocal axes of the conventional cell.", "The remaining notes are on the crystal's structure and ground state.", "The gap in r²SCAN is typically 20 to 30% too narrow, by our tests."], "caution": "Some of these results are doubtful; see the notes after them.", "values": {"has_imaginary_modes": false, "highest_frequency_cm-1": 927, "optical_frequencies_at_gamma_cm-1": [131, 137, 137, 205, 242, 242, 244, 269, 269, 302, 302, 306, 337, 353, 365, 365, 396, 396, 500, 500, 512, 512, 548, 575, 577, 577, 590, 675, 717, 810, 816, 847, 847], "highest_longitudinal_frequency_at_gamma_cm-1": 927, "frequencies_at_zone_boundary_cm-1": {"q = (0, 0, 1)": [25, 25, 79, 117, 117, 192, 192, 216, 244, 255, 255, 283, 286, 302, 302, 355, 366, 369, 369, 396, 467, 481, 481, 520, 545, 545, 573, 579, 579, 659, 709, 726, 815, 849, 849, 871], "q = (1/2, 1/2, 0)": [99, 111, 122, 161, 170, 181, 216, 219, 223, 229, 273, 289, 298, 302, 342, 348, 350, 355, 393, 397, 452, 490, 512, 535, 542, 563, 565, 567, 578, 629, 672, 673, 811, 843, 866, 877], "q = (1/2, 0, 1/2)": [107, 117, 146, 150, 193, 195, 202, 222, 233, 237, 255, 284, 286, 301, 331, 344, 347, 353, 369, 391, 437, 497, 505, 533, 536, 542, 560, 580, 586, 629, 680, 721, 816, 831, 852, 915]}, "dispersion_cm-1": {"(ζ, 0, 0)": {"ζ = 0": [0, 0, 0, 131, 137, 161, 205, 242, 244, 252, 269, 301, 302, 306, 317, 337, 353, 365, 396, 396, 404, 500, 501, 512, 514, 548, 575, 577, 590, 675, 717, 735, 810, 816, 847, 927], "ζ = 1/2": [85, 112, 134, 161, 185, 199, 220, 224, 230, 246, 250, 270, 293, 306, 308, 337, 351, 355, 381, 390, 448, 495, 514, 523, 529, 540, 563, 585, 586, 629, 676, 723, 816, 829, 856, 914], "ζ = 1": [25, 25, 79, 117, 117, 192, 192, 216, 244, 255, 255, 283, 286, 302, 302, 355, 366, 369, 369, 396, 467, 481, 481, 520, 545, 545, 573, 579, 579, 659, 709, 726, 815, 849, 849, 871]}, "(ζ, ζ, 0)": {"ζ = 0": [0, 0, 0, 131, 137, 161, 205, 242, 244, 252, 269, 301, 302, 306, 317, 337, 353, 365, 396, 396, 404, 500, 501, 512, 514, 548, 575, 577, 590, 675, 717, 735, 810, 816, 847, 927], "ζ = 1/4": [76, 78, 111, 168, 169, 194, 210, 218, 247, 251, 268, 271, 297, 306, 328, 334, 360, 362, 367, 393, 432, 496, 498, 525, 536, 551, 572, 575, 585, 641, 696, 714, 813, 819, 858, 912], "ζ = 1/2": [99, 111, 122, 161, 170, 181, 216, 219, 223, 229, 273, 289, 298, 302, 342, 348, 350, 355, 393, 397, 452, 490, 512, 535, 542, 563, 565, 567, 578, 629, 672, 673, 811, 843, 866, 877]}, "(0, 0, ζ)": {"ζ = 0": [0, 0, 0, 131, 137, 137, 205, 242, 242, 269, 269, 293, 302, 302, 326, 353, 362, 365, 365, 396, 396, 500, 500, 512, 512, 573, 577, 577, 590, 675, 711, 717, 810, 847, 847, 869], "ζ = 1/2": [16, 16, 101, 124, 129, 129, 218, 218, 246, 262, 262, 284, 303, 303, 304, 356, 366, 366, 384, 394, 408, 486, 486, 533, 533, 556, 578, 578, 582, 666, 710, 721, 813, 848, 848, 870], "ζ = 1": [25, 25, 79, 117, 117, 192, 192, 216, 244, 255, 255, 283, 286, 302, 302, 355, 366, 369, 369, 396, 467, 481, 481, 520, 545, 545, 573, 579, 579, 659, 709, 726, 815, 849, 849, 871]}}, "density_of_states": {"bin_width_cm-1": 50, "percent_of_modes": [0, 2, 7, 7, 9, 12, 7, 11, 2, 4, 9, 10, 2, 4, 2, 0, 6, 4, 1]}, "mean_frequency_cm-1": 423, "mean_frequency_by_element_cm-1": {"Zr": 226, "Si": 545, "O": 481}, "debye_temperature_of_the_mean_frequency_K": 811, "widest_gap_cm-1": 75, "branch_groups": [{"branches": 21, "range_cm-1": [0, 467], "kinetic_energy_percent": {"O": 54, "Zr": 40}}, {"branches": 8, "range_cm-1": [477, 590], "kinetic_energy_percent": {"O": 88}}, {"branches": 3, "range_cm-1": [628, 735], "kinetic_energy_percent": {"O": 92}}, {"branches": 4, "range_cm-1": [810, 927], "kinetic_energy_percent": {"O": 74, "Si": 25}}], "zero_point_energy_meV_per_atom": 78.6, "vibrational_free_energy_meV_per_atom": {"50 K": 79, "100 K": 78, "200 K": 71, "298 K": 58, "600 K": -16, "1000 K": -167}, "vibrational_entropy_J_per_K_mol_atoms": {"50 K": 0.7, "100 K": 3.2, "200 K": 9.7, "298 K": 15.9, "600 K": 30.1, "1000 K": 42.1}, "isochoric_heat_capacity_J_per_K_mol_atoms": {"50 K": 1.7, "100 K": 5.9, "200 K": 13.2, "298 K": 17.6, "600 K": 22.5, "1000 K": 24.0}, "isochoric_specific_heat_at_298_K_J_per_g_K": 0.49, "mean_on_site_force_constant_N_per_m": {"Zr": 362, "Si": 602, "O": 258}, "rms_displacement_along_one_axis_at_298_K_Å": null, "rms_displacement_along_one_axis_at_0_K_Å": null, "rms_displacement_by_axis_at_298_K_Å": null}, "structure": {"cell": {"a": 4.966, "c": 10.455}, "sites": [["Zr", "2a", 0, 0, 0], ["Zr", "4d", 0, 0.5, 0.25], ["Si", "2b", 0, 0, 0.5], ["O", "8i", 0.1893, 0.1893, 0.1613], ["O", "8i", 0.201, 0.201, 0.4161]], "relaxed_in": "r²SCAN", "starting_structure": "a calculated one from the Open Quantum Materials Database"}, "ground_state": {"method": "r²SCAN", "program": "dft", "energy_above_hull_meV_per_atom": 47, "magnetic_order": "none"}, "notes_on_the_results": {"notes": ["No mode is imaginary at the wavevectors that were calculated. Between them the interpolation dips to 16i cm⁻¹ in a few modes, which is probably its own error.", "The zone's boundary is listed only where a wave doubles the cell. The softest mode there has 63% of its kinetic energy on Zr and 31% on O, and moves the atoms mostly perpendicular to c. O moves furthest.", "The displacements are unsettled and may be far off, and the sums at 50 to 200 K are less sure than the rest, since they rest on the longest waves, which the interpolation makes too soft."]}, "run_times": {"this_property": ["r²SCAN single point, 15 runs (12 atoms, 128 k-points): 8 to 29 s each on 4 vCPUs, summing to 4.7 min.", "r²SCAN single point, 101 runs: from 9 s (24 atoms, 64 k-points) to 37 s (48 atoms, 32 k-points) on 16 vCPUs (AMD EPYC), summing to 38 min.", "r²SCAN DFPT permittivity and Born charges with their ground state (12 atoms, 75 k-points, further k-points of its own for the field's response): 15 s on 4 vCPUs (AMD EPYC 9R45).", "phonopy, phonon spectrum and thermal properties from given force constants (12 atoms): 6 s on 4 vCPUs (AMD EPYC).", "phonopy, phonon density of states from given force constants (12 atoms): 4 s on 4 vCPUs (AMD EPYC).", "phonopy, phonon dispersion from given force constants (12 atoms): 3 s on 4 vCPUs (AMD EPYC).", "Together these used 10 vCPU-hours."]}}